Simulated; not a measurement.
{"formula": "MnGeOSe", "space_group": "P4/nmm", "property": "relaxed structure and formation energy", "method": {"name": "r²SCAN+rVV10", "program": "dft", "known_error": "On layered crystals in our tests, it missed measured formation enthalpies by 0.08 eV per atom and volumes by 1.9% on average. Its competing phases and elements may have used one too. Put on one zero, their energies agreed within 0.13 meV per atom in nine of ten, but about one magnetic run in fifty ended in another state."}, "notes": ["A learned potential took the relaxation's first steps, and DFT finished it. No distortion of lower symmetry was looked for, except any that an order of spins or orbitals brings, so the crystal may be unstable against one.", "The hull is built from a list of measured and predicted phases of these elements, in the same method. Most of those were relaxed by a learned potential and then loosely by DFT, which in a few left the potential's cell as it was.", "In our tests the cohesive energies of 22 transition metals missed by 0.4 eV per atom on average, and a compound carries its elements' errors in proportion.", "Its gap is called direct or indirect in the zone of the magnetic cell, which is twice as large as the crystal's primitive cell and folds its bands.", "Without a U, the gap in r²SCAN+rVV10 of a compound with moments on an open d shell can be several times too narrow.", "r²SCAN+rVV10 can choose the wrong magnetic order, or give one to a crystal that really has none."], "caution": "Some of these results are doubtful; see the notes after them.", "values": {"formation_energy_eV_per_atom": -0.735, "energy_above_hull_meV_per_atom": 444, "cohesive_energy_eV_per_atom": 4.0, "band_gap_eV": 0.76, "gap_is_direct": false, "least_direct_gap_eV": 0.88, "density_g_per_cm3": 4.38, "volume_Å3_per_atom": 21.07, "magnetic_order": "antiferromagnetic", "kind_of_order_is_decided_in_this_method": true, "net_moment_μB_per_formula_unit": 0.0, "dimensions_of_bonding": 2, "is_polar": false, "nearest_neighbours_Å": {"Ge–O": 1.69, "Mn–O": 1.95, "Mn–Se": 2.66}, "neighbours": {"Mn": "1 O at 1.95 Å and 4 Se at 2.66 Å [MnOSe₄ square pyramid]", "Ge": "1 O at 1.69 Å, 1 Mn at 2.92 Å (O–Ge–Mn 180°) and 4 Se at 3.30 Å", "O": "1 Ge at 1.69 Å and 1 Mn at 1.95 Å (Ge–O–Mn 180°)", "Se": "4 Mn at 2.66 Å and 4 Ge at 3.30 Å"}, "shortest_distances_of_other_pairs_Å": {"Mn–Mn": 3.93}, "lowest_mixture_of_other_formulas": [{"formula": "MnSe", "space_group": "P6_3/mmc", "share_of_atoms": 0.5, "formation_energy_eV_per_atom": -0.93, "structure_is_from": "the Materials Project"}, {"formula": "GeO2", "space_group": "P4_2/mnm", "share_of_atoms": 0.375, "formation_energy_eV_per_atom": -1.903, "structure_is_from": "the Materials Project"}, {"formula": "Ge", "share_of_atoms": 0.125}], "energy_above_that_mixture_meV_per_atom": 444}, "structure": {"origin_choice": 2, "cell": {"a": 5.068, "c": 6.563}, "sites": [["Mn", "2c", 0.25, 0.25, 0.1238], ["Ge", "2c", 0.25, 0.25, 0.6788], ["O", "2c", 0.25, 0.25, 0.4208], ["Se", "2a", 0.75, 0.25, 0]], "relaxed_in": "r²SCAN+rVV10", "before_relaxation": {"source": "a calculated one from the Open Quantum Materials Database", "space_group": "P4/nmm", "origin_choice": 2, "cell": {"a": 5.123, "c": 6.693}, "sites": [["Mn", "2c", 0.25, 0.25, 0.1302], ["Ge", "2c", 0.25, 0.25, 0.6829], ["O", "2c", 0.25, 0.25, 0.4285], ["Se", "2a", 0.75, 0.25, 0]]}}, "notes_on_the_results": {"notes": ["In a separate calculation of its elastic constants at 0 K, a strain lowered the structure's energy, so it came out mechanically unstable. These values are for it undistorted.", "The strongest bonds, judged by their lengths, form layers, and the shortest contact between those is Mn–Ge at 2.92 Å. The longer bonds between the layers would make it count as three-dimensional if all were about 0.1 Å shorter, so calling it layered says little about how firmly the layers hold.", "The formation energy is relative to antiferromagnetic δ-Mn (lower in r²SCAN+rVV10 than its usual form), diamond Ge, O₂ molecules and trigonal Se.", "Another structure of this formula, one from OQMD in space group Pca2_1, lies 267 meV per atom below the crystal. That structure has a formation energy of −1.002 eV per atom and 20.2 Å³ per atom, and is listed with 16 atoms in its primitive cell. On its own mesh of k-points, that structure's gap is 1.8 eV in r²SCAN+rVV10 (a full calculation may find another magnetic order, and a gap that differs by about 1 eV).", "In its magnetic order, a distortion strains the crystal by up to 0.2%, which is averaged out in the structure that is given."]}, "run_times": {"relaxation_and_ground_state": ["The learned potential PET-OMat, first guess at the structure, which DFT may not use (8 atoms): 13 s on 4 vCPUs (AMD EPYC).", "r²SCAN+rVV10 single point, 3 runs (8 atoms, spin-polarised): from 10 s (64 k-points) to 13 s (256 k-points, light settings) on 4 vCPUs (AMD EPYC), summing to 33 s.", "r²SCAN+rVV10 single point, 9 runs (spin-polarised): from 5 s to 14 s (both of those: 16 atoms, 128 k-points, light settings) on 16 vCPUs (AMD EPYC), summing to 86 s.", "r²SCAN+rVV10 relaxation, 2 runs (spin-polarised): 13 s (8 atoms, 200 k-points, 8 steps) and 14 s (16 atoms, 48 k-points, 6 steps) on 16 vCPUs (AMD EPYC).", "r²SCAN+rVV10 single point with band energies, 2 runs (16 atoms, 108 k-points, spin-polarised): 14 s (bands at 26 k-points) and 19 s (bands at 96 k-points) on 16 vCPUs (AMD EPYC).", "Together these used 42 vCPU-minutes."]}}